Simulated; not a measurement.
{"formula": "BaOsTeO6", "space_group": "P312", "property": "electric field gradients and quadrupole couplings", "method": {"name": "r²SCAN", "program": "dft", "known_error": "These runs use the DFT code's usual PAW data, as the ground state did."}, "notes": ["The gradients are for atoms at rest. Vzz is the tensor's principal value of largest size. A coupling is the size of eQVzz/h, for the isotope's tabulated quadrupole moment Q (Stone, IAEA, INDC(NDS)-0833, 2021).", "Spin–orbit coupling is left out, which can move the gradients at and beside Os and Te. In our tests it moved some heavy elements' by next to nothing, and Bi's in Bi₂Se₃ by over half.", "We haven't compared a gradient at Os with measurement, so the known error doesn't cover it.", "The gradients are those of the magnetic state, whose order, uneven filling of the orbitals or slight distortion can give a site a gradient or an asymmetry that the structure's symmetry forbids. Where it makes a site's atoms differ, the largest is given. An NQR line leaves out the hyperfine field of that order, which would split it.", "The gradient at Os depends on how its open d shell is filled, which spin–orbit coupling, left out here, can change. In our tests on four salts of Fe with nearly degenerate d orbitals, the splittings were mostly 1.6 to 3 times too large.", "The remaining notes are on the crystal's structure and ground state.", "With spin–orbit coupling a gap in r²SCAN is usually too narrow, so it needn't be nearer the real one than the gap without.", "The magnetic orders were compared without spin–orbit coupling, which is strong on Os, and can change which is lowest.", "r²SCAN can choose the wrong magnetic order, or give one to a crystal that really has none."], "caution": "Some of these results are doubtful; see the notes after them.", "structure": {"cell": {"a": 5.32, "c": 5.744}, "sites": [["Ba", "1a", 0, 0, 0], ["Os", "1d", "1/3", "2/3", 0.5], ["Te", "1f", "2/3", "1/3", 0.5], ["O", "6l", -0.0028, 0.383, 0.6913]], "relaxed_in": "r²SCAN", "starting_structure": "a calculated one from the Alexandria database"}, "values": {"sites": {"Ba": {"Vzz_1e21_V_per_m2": -10.4, "asymmetry": 0.0, "isotope": "137Ba", "quadrupole_coupling_size_MHz": 59.6, "highest_NQR_line_MHz": 29.8}, "Os": {"Vzz_1e21_V_per_m2": -22.7, "asymmetry": 0.0, "Vzz_axis": "along c", "isotope": "189Os", "quadrupole_coupling_size_MHz": 471, "highest_NQR_line_MHz": 236}, "Te": {"Vzz_1e21_V_per_m2": 6.99, "asymmetry": 0.0}, "O": {"Vzz_1e21_V_per_m2": 9.02, "asymmetry": 0.86, "isotope": "17O", "quadrupole_coupling_size_MHz": 5.58, "highest_NQR_line_MHz": 1.51}}}, "ground_state": {"method": "r²SCAN", "program": "dft", "energy_above_hull_meV_per_atom": 38, "magnetic_order": "antiferromagnetic"}, "notes_on_the_results": {"notes": ["By Löwdin's projections in the DFT code, Os's d orbitals hold 5.92 electrons, and dxy + dx²−y² − (dxz + dyz)/2 − dz² is −0.42, with z along the axis of Vzz. These counts move charge from anions to cations, so they compare only between sites with like neighbours, and to about 0.03 electron. A positive imbalance makes Vzz more positive, but uneven p orbitals, which aren't counted, often outweigh it.", "Where the asymmetry is near 1, Vzz's sign and axis say little.", "The remaining notes are on the crystal's structure and ground state.", "Without a U, the gap in r²SCAN of a compound with moments on an open d shell can be several times too narrow.", "By the formula's charges, its Os has four 5d electrons, and in an octahedron spin–orbit coupling usually leaves such an ion with no moment (J = 0). So the real crystal may well have no moments on Os, and no order of them. In our tests K₂OsBr₆ and Ba₂YIrO₆ kept their moments even with the coupling, though both are really non-magnetic (Warzanowski et al., doi:10.1103/PhysRevB.108.125120, 2023; and Hammerath et al., arXiv:1707.06027, 2017)."]}, "run_times": {"this_property": ["r²SCAN single point with electric field gradients (18 atoms, 196 k-points, spin-polarised): 56 s on 4 vCPUs (Intel Xeon).", "r²SCAN single point (18 atoms, 196 k-points, spin-polarised): 27 s on 16 vCPUs (Intel Xeon).", "Together these used 11 vCPU-minutes."]}}